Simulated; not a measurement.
{"formula": "Sc5Ge0.75Ga2.25", "space_group": "P6_3/mcm", "property": "random alloy", "of": {"alloy": "Sc5(Ge1-xGax)3", "x": 0.75}, "method": {"name": "r²SCAN on a special quasirandom cell of 64 atoms, at 0 K and without the entropy of mixing", "program": "The DFT code, and icet 4.0 for the arrangement", "known_error": "We have no test on such alloys, and in our tests on eight alloys of two metals, the mixing energy missed the measured or fitted one by 17 meV per atom on average, and by 48 in Cu–Au."}, "notes": ["Neither end member was found to have moments, and the cell was calculated without spin.", "The formation energy is relative to hcp Sc (ferromagnetic in r²SCAN, unlike the real metal; the moments lower that metal by about 40 meV per Sc atom), α-Ga and diamond Ge."], "values": {"mixing_energy_meV_per_atom": -9.6, "interaction_parameter_eV_per_shared_site": -0.136, "formation_energy_eV_per_atom": -0.679, "density_g_per_cm3": 4.37, "volume_Å3_per_atom": 20.71, "volume_above_vegards_law_percent": -0.3}, "structure": {"cell": {"a": 8.009, "c": 5.966}, "sites": [["Sc", "4d", "1/3", "2/3", 0], ["Sc", "6g", 0.2401, 0, 0.25], [{"Ge": 0.25, "Ga": 0.75}, "6g", 0.6, 0, 0.25]], "relaxed_in": "r²SCAN", "starting_structure": "one between the relaxed Sc5Ge3 and Sc5Ga3, both begun in the structure of Sc5Ge3, which is a calculated one from the Materials Project"}, "ground_state": {"method": "r²SCAN", "program": "dft", "energy_above_hull_meV_per_atom": 4}, "notes_on_the_results": {"notes": ["By a learned potential, Sc5Ga3 would distort in this structure and gain 10 meV per atom. Its energy and volume leave that out, while the alloy's cell was free to distort, so the mixing energy may be too low, and the departure from Vegard's law may be the distortion's.", "Among measured and predicted phases the hull is of Sc10Ga3Ge3 (P-62m), Sc3Ga2 (I4/mcm) and Sc2Ga (P6_3/mmc), and lies 14 meV per atom below the end members in this structure, from which the mixing energy is taken.", "The mixing energy takes the end members on the cell's own k-points, and would be −9.6 meV per atom with them on their usual meshes. In our tests on small cells of metals, the k-points left errors of up to 4 meV per atom in the mixing energy.", "The structure is the supercell's average, in Sc5Ge3's symmetry, and the atoms lie up to 0.30 Å from its sites. A learned potential took the relaxation's first steps, and DFT finished it."]}, "run_times": {"this_property": ["r²SCAN single point, 8 runs (16 atoms): from 24 s (6×6×6 k-mesh, light settings) to 61 s (150 k-points, spin-polarised, light settings) on 4 vCPUs, summing to 5.3 min.", "r²SCAN single point, 4 runs: from 6 s (16 atoms, 150 k-points, light settings) to 38 s (32 atoms, 108 k-points, spin-polarised, light settings) on 16 vCPUs, summing to 79 s.", "r²SCAN single point (16 atoms, 150 k-points, spin-polarised, light settings): 3 s on one H100 GPU.", "r²SCAN relaxation (16 atoms, 175 k-points, 5 steps): 30 s on 4 vCPUs (Intel Xeon Platinum 8259CL).", "r²SCAN single point with band energies (16 atoms, 175 k-points, bands at 92 k-points): 54 s on 4 vCPUs (Intel Xeon Platinum 8259CL).", "The learned potential PET-MAD, first guess at the structure, which DFT may not use (16 atoms): 9 s on 4 vCPUs (AMD EPYC).", "r²SCAN single point, 11 runs (16 atoms): from 26 s (150 k-points, light settings) to 1.9 min (300 k-points) on 4 vCPUs (Intel Xeon), summing to 12 min.", "r²SCAN single point, 10 runs: from 24 s (16 atoms, 150 k-points, spin-polarised, light settings) to 7.2 min (64 atoms, 75 k-points) on 16 vCPUs (Intel Xeon), summing to 18 min.", "r²SCAN relaxation, 3 runs: from 27 s (16 atoms, 150 k-points, spin-polarised, 5 steps) to 8.6 min (64 atoms, 40 k-points, 7 steps) on 16 vCPUs (Intel Xeon), summing to 9.8 min.", "r²SCAN single point with band energies (16 atoms, 175 k-points, bands at 78 k-points): 18 s on 16 vCPUs (Intel Xeon).", "The learned potential PET-MAD, relaxations of the shaken end members, with the choice of their supercell (64 atoms): 54 s on 4 vCPUs (AMD EPYC).", "icet and the learned potential PET-MAD, search for a special quasirandom structure, and its relaxation to start DFT from (64 atoms): 49 s on 4 vCPUs (AMD EPYC).", "Together these used 9.2 vCPU-hours and 3 s of an H100.", "Its runs, timed or not, include those on its pure end members."]}}